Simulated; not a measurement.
{"reaction": "SnF4(py) → SnF4 + pyridine", "what": "Loss of py from tetrafluoro(pyridine)tin as a neutral molecule, in the gas", "ligands": {"py": "pyridine"}, "about": "Each species is calculated as one uncharged molecule in vacuum, in its lowest form found, whatever its form in a real solid, liquid or vapour. Molecules are chosen to fill series, and some have never been made.", "series": ["Loss of py from MF4(py) as a neutral molecule, in the gas", "Loss of L from SnF4L as a neutral molecule, in the gas"], "method": {"program": "The DFT code, in Gaussian basis sets, with all electrons and scalar relativity (X2C).", "structures": "Shapes, conformers and spins were searched with the learned potential OrbMol-v2. The lowest few of each spin were then relaxed in PBE0-D3(BJ), which also gave the harmonic vibrations. That used x2c-TZVPPall on C and H, and the energies' basis on other atoms.", "energies": "Single points on those structures, each with a search for lower electronic states, in x2c-TZVPPall (quadruple zeta from K on) with added diffuse functions, and with no counterpoise correction. Open shells are unrestricted, and so is a singlet where that lowers it. Each species has the spin that is lowest in ωB97M-V, which is the main method. ωB97M(2) is a double hybrid.", "CCSD(T)": "On restricted Hartree–Fock orbitals, in x2c-TZVPPall, plus MP2's change on going to x2c-QZVPPall with added diffuse functions. Hf to Hg instead have cc-pwCVTZ-PP and cc-pwCVQZ-PP, with core potentials. The valence is correlated, with any shells just under it, and the rest is frozen. It isn't extrapolated to a complete basis.", "thermal_terms": "An ideal gas at 1 bar, of rigid rotors with PBE0-D3(BJ)'s unscaled harmonic vibrations. The entropy of modes under about 100 cm⁻¹ is damped by Grimme's formula. Only one conformer counts, so entropies and free energies of floppy molecules are rough. All the methods share these terms, and the spin–orbit shift.", "charges_and_bond_orders": "Intrinsic charges and spin populations come from the DFT code's own form of intrinsic atomic orbitals, and bond orders are Wiberg–Mayer indices in similar orbitals.", "spin_orbit_coupling": "Its shift is that of self-consistent two-component PBE0, in a triple-zeta basis with spin–orbit core potentials on heavy atoms. A light degenerate radical has its first-order lowering instead, and a free F, Cl or Br atom has its hydride's shift plus that lowering (an atom's from the DFT code's built-in PBE atom)."}, "check_against_measurements": "This reaction counts as unchecked, as the check had too few cases like it. On 25 measured binding enthalpies of neutral ligands (mostly CO on transition metals, and amines and ethers on group 13), ωB97M-V is off by a mean of 13 kJ/mol (12%), and misses the marks that were set beforehand.", "check_of_the_search": "Of 139 random reactions that were searched again, with 2.5 times the effort and other random starts, 0 of 263 species and 2 of 32 saddles came out over 4 kJ/mol lower. The largest fall in a barrier was 41 kJ/mol (13%). The reaction enthalpies moved by a mean of 0.1 kJ/mol (0.04%). That leaves out 1 whose repeat hadn't ended.", "products_less_reactants": {"enthalpy_at_298_K_kJ_per_mol": {"ωB97M-V": 124.5, "PBE0-D3(BJ)": 122.2, "r²SCAN-D4": 129.2, "ωB97M(2)": 125.1, "CCSD(T)": 125.1}, "agreement": "The 5 values agree on its sign. They span 7 kJ/mol, or 6% of ωB97M-V's.", "its_parts_kJ_per_mol": {"ωB97M-V electronic energy": 132.1, "spin–orbit shift": -0.1, "PBE0-D3(BJ) zero-point energy": -6.9, "heating to 298 K": -0.7}, "PBE0-D3(BJ)_entropy_at_298_K_J_per_mol_K": 152, "ωB97M-V_Gibbs_energy_at_1_bar_kJ_per_mol": {"298 K": 79, "500 K": 46, "700 K": 14}, "D3(BJ)_dispersion's_part_of_PBE0's_value_kJ_per_mol": 12.6}, "the_broken_bond_in_PBE0-D3(BJ)": {"ligand": "py", "distances_Å": {"Sn–N": 2.247}, "bond_order": 0.41, "relaxed_force_constant_N_per_m": 116, "ligand's_intrinsic_charge_e": 0.29, "ligand's_Bader_charge_e": 0.19, "electronic_energy_to_part_the_unrelaxed_fragments_kJ_per_mol": 184, "their_relaxation_afterwards_kJ_per_mol": {"the rest": -51, "the ligand": -3}}, "ceilings_on_the_rate": {"method": "A rough ceiling, as no path was searched: the equilibrium constant, times the rate at which the two products would rejoin if every collision of hard spheres 5 Å across did so, and at most kT/h. A barrier to rejoining, a change of spin or the need to line up makes the real rate lower, perhaps by powers of ten. It's the forward rate alone, in the high-pressure limit, so a small molecule at a reactor's pressure can be far slower, and a surface far faster. The rates aren't checked against measurements, and an error of 10 kJ/mol changes one 8-fold at 300 °C. The methods share their entropies, whose error can be tenfold too, and isn't in the spread.", "200 °C": {"log10_of_the_rate_per_s": {"ωB97M-V": 4.1, "PBE0-D3(BJ)": 4.4, "r²SCAN-D4": 3.6, "ωB97M(2)": 4.0, "CCSD(T)": 4.0}, "spread_across_methods_in_powers_of_ten": 0.8, "in_ωB97M-V": {"set_by": "the products' parting", "ΔH_kJ_per_mol": 122, "log10_of_the_prefactor_of_exp(−ΔH/RT)_per_s": 17.6}}, "300 °C": {"log10_of_the_rate_per_s": {"ωB97M-V": 6.5, "PBE0-D3(BJ)": 6.7, "r²SCAN-D4": 6.1, "ωB97M(2)": 6.5, "CCSD(T)": 6.5}, "spread_across_methods_in_powers_of_ten": 0.6, "in_ωB97M-V": {"set_by": "the products' parting", "ΔH_kJ_per_mol": 120, "log10_of_the_prefactor_of_exp(−ΔH/RT)_per_s": 17.5}}, "400 °C": {"log10_of_the_rate_per_s": {"ωB97M-V": 8.2, "PBE0-D3(BJ)": 8.4, "r²SCAN-D4": 7.8, "ωB97M(2)": 8.2, "CCSD(T)": 8.2}, "spread_across_methods_in_powers_of_ten": 0.5, "in_ωB97M-V": {"set_by": "the products' parting", "ΔH_kJ_per_mol": 119, "log10_of_the_prefactor_of_exp(−ΔH/RT)_per_s": 17.4}}}, "species": [{"species": "SnF4(py)", "name": "tetrafluoro(pyridine)tin", "formula": "C5H5F4NSn", "spin": "singlet", "starts_relaxed": {"by the learned potential": 40, "by DFT, until clearly higher": 2}, "in_PBE0-D3(BJ)": {"bonds_to_the_centre": [{"ligand": "F", "count": 4, "distances_Å": {"Sn–F": 1.907}, "bond_order": 0.59, "relaxed_force_constant_N_per_m": 376, "ligand's_intrinsic_charge_e": -0.6}, {"ligand": "py", "count": 1, "distances_Å": {"Sn–N": 2.247}, "bond_order": 0.41, "relaxed_force_constant_N_per_m": 116, "ligand's_intrinsic_charge_e": 0.29}], "angles_degrees": {"F–Sn–F": [95, 96, 98, 116, 117, 124], "F–Sn–N": [83, 85, 177]}, "centre's_charge_e": {"intrinsic": 2.12, "Bader": 2.71}, "dipole_moment_D": 9.43, "highest_filled_level_eV": -9.07, "orbital_gap_eV": 6.55, "zero_point_energy_kJ_per_mol": 262.2, "entropy_at_298_K_J_per_mol_K": 454, "strongest_harmonic_infrared_bands_[cm⁻¹,km/mol]": [[244, 95], [635, 180], [641, 83], [716, 61], [1499, 46]], "atoms_Å": "Sn 0.000 0.000 0.000; F 0.952 1.576 -0.498; F 0.957 -1.293 1.039; F 0.164 -0.941 -1.642; F -1.909 0.127 -0.050; C -1.245 1.901 2.152; C -1.377 2.634 3.314; C -0.447 2.459 4.325; C 0.585 1.553 4.141; C 0.655 0.854 2.952; N -0.246 1.031 1.981; H -1.948 1.984 1.335; H -2.200 3.328 3.417; H -0.526 3.021 5.247; H 1.330 1.381 4.905; H 1.428 0.125 2.755"}}, {"species": "SnF4", "name": "tin tetrafluoride", "formula": "F4Sn", "spin": "singlet", "starts_relaxed": {"by the learned potential": 16, "by DFT, until clearly higher": 3}, "in_PBE0-D3(BJ)": {"bonds_to_the_centre": [{"ligand": "F", "count": 4, "distances_Å": {"Sn–F": 1.878}, "bond_order": 0.66, "relaxed_force_constant_N_per_m": 445, "ligand's_intrinsic_charge_e": -0.56}], "angles_degrees": {"F–Sn–F": [109, 110]}, "centre's_charge_e": {"intrinsic": 2.25, "Bader": 2.73}, "dipole_moment_D": 0.01, "highest_filled_level_eV": -12.44, "orbital_gap_eV": 8.8, "zero_point_energy_kJ_per_mol": 21.2, "entropy_at_298_K_J_per_mol_K": 325, "strongest_harmonic_infrared_bands_[cm⁻¹,km/mol]": [[183, 129], [686, 277]], "atoms_Å": "Sn 0.000 0.000 0.000; F -1.340 -0.125 -1.311; F -0.674 0.909 1.499; F 1.472 0.939 -0.695; F 0.541 -1.726 0.506"}}, {"species": "pyridine", "name": "pyridine", "formula": "C5H5N", "smiles": "c1ccncc1", "spin": "singlet"}], "run_times": ["search over shapes, conformers and spins, with the learned potential OrbMol-v2, 3 runs (5 to 16 atoms): 12 to 193 s each on 4 vCPUs (AMD EPYC).", "PBE0-D3(BJ) relaxations and vibrations, in the DFT code (16 atoms): 293 s on 8 vCPUs (AMD EPYC).", "single points in four functionals, with PBE0's charges and bond orders, in the DFT code (16 atoms): 174 s on 8 vCPUs (AMD EPYC).", "PBE0-D3(BJ) relaxations and vibrations, in the DFT code, 2 runs (5 to 11 atoms): 23 to 173 s each on 4 vCPUs (AMD EPYC).", "single points in four functionals, with PBE0's charges and bond orders, in the DFT code, 2 runs (5 to 11 atoms): 44 to 57 s each on 4 vCPUs (AMD EPYC).", "PBE0 single points without and with spin–orbit coupling, in the DFT code (16 atoms): 22 s on 8 vCPUs (AMD EPYC).", "CCSD(T) in a triple-zeta basis, and MP2 in a quadruple-zeta one, in the DFT code (16 atoms): 481 s on 32 vCPUs (AMD EPYC).", "PBE0 single points without and with spin–orbit coupling, in the DFT code, 2 runs (5 to 11 atoms): 5 to 9 s each on 4 vCPUs (AMD EPYC).", "CCSD(T) in a triple-zeta basis, and MP2 in a quadruple-zeta one, in the DFT code (5 atoms): 23 s on 8 vCPUs (AMD EPYC).", "CCSD(T) in a triple-zeta basis, and MP2 in a quadruple-zeta one, in the DFT code (11 atoms): 17 s on 16 vCPUs (AMD EPYC).", "PBE0-D3(BJ) single points of the two unrelaxed fragments, in the DFT code (5 atoms): 11 s on 4 vCPUs (AMD EPYC)."]}